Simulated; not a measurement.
{"formula": "K3Ba2PuO6", "space_group": "C2/m", "property": "Bader charges", "method": {"name": "r²SCAN+U (U = 1 eV on Pu), with Bader's analysis of the density", "program": "our DFT code", "known_error": "In our tests on over 100 crystals, our DFT code's and VASP's mean charges of an element differed by 0.01 e in the median, and by about 0.3 e at most, in perchlorates, where our DFT code's match a calculation with all the electrons."}, "notes": ["A Bader charge is not an oxidation state: in a salt it's usually smaller, and in an alloy it also counts how the atoms share the space.", "Our own script averages the atoms' charges, and gives any maximum of the density on a bond between two like atoms of a non-metal or metalloid to those atoms.", "The values leave out spin–orbit coupling.", "The remaining notes are on the crystal's structure and ground state.", "r²SCAN+U can choose the wrong magnetic order, or give one to a crystal that really has none."], "caution": "The crystal's structure or ground state is in some doubt; see the notes after the results.", "structure": {"cell": {"a": 6.556, "b": 11.393, "c": 6.549, "beta": 109.71}, "sites": [["K", "2a", 0, 0, 0], ["K", "4g", 0, 0.3419, 0], ["Ba", "4h", 0, 0.1673, 0.5], ["Pu", "2d", 0, 0.5, 0.5], ["O", "4i", 0.2878, 0, 0.6929], ["O", "8j", 0.2035, 0.3623, 0.6983]], "relaxed_in": "r²SCAN+U (U = 1 eV on Pu)", "starting_structure": "a calculated one from the Alexandria database"}, "values": {"mean_charges_e": {"K": 0.82, "Ba": 1.51, "Pu": 2.52, "O": -1.33}, "mean_basin_volumes_Å3": {"K": 20.6, "Ba": 25.0, "Pu": 15.1, "O": 17.2}}, "ground_state": {"method": "r²SCAN+U", "program": "our DFT code", "energy_above_hull_meV_per_atom": 0, "magnetic_order": "ferromagnetic", "kind_of_order_is_decided_in_this_method": false}, "notes_on_the_results": {"notes": ["The remaining notes are on the crystal's structure and ground state.", "The ground state's moments on plutonium are the spins alone, without the orbital moments that spin–orbit coupling brings. The real moments on plutonium, and their order, may be quite different, or they may vanish.", "The magnetic order is undecided, since the lowest states are too close to rank with confidence."]}, "run_times": {"this_property": ["Our DFT code, r²SCAN+U single point with Bader charges (12 atoms, 192 k-points, spin-polarised): 32 s on 16 vCPUs (Intel Xeon)."]}}